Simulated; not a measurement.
{"formula": "HoAgSn", "space_group": "P6_3mc", "property": "Seebeck coefficient against doping and temperature", "of": {"carriers": "electrons"}, "method": {"name": "Boltzmann equation at a constant relaxation time, on r²SCAN's bands with spin–orbit coupling", "program": "VASP 6.6.1 and BoltzTraP2 26.3.1", "known_error": "In our tests on six undoped semimetals at 300 K, it had the wrong sign in four, and missed the measured coefficients by 9 to 177 μV/K. In later tests with our DFT code on ScAs and WSi₂, whose bands overlap by over 1 eV, it had the right signs, and missed their small coefficients by up to 7 μV/K. Our only test on a doped crystal whose bands overlap by over 0.1 eV in r²SCAN was Cu₃SbSe₄, which is really a semiconductor, and there it missed measured coefficients by up to 340 μV/K."}, "notes": ["The bands are VASP's, with its own PAW files, since our DFT code can't give spin–orbit coupling with the PAW files that we made to hold 4f in the core. So their gap without the coupling can differ from the ground state's.", "Each mass is that of one parabolic band with as many electrons and the same conductivity or Seebeck coefficient. Those are of the electrons alone, and count the undoped crystal's own among them.", "The values without an axis are for grains of all orientations side by side.", "While one sign of carrier conducts, the coefficient depends on how the relaxation time changes with energy, and not on its length. The second set of values has scattering in proportion to the density of states, which in doped crystals missed measurements by more, nearly always falling short, and sometimes had the wrong sign. Among undoped semimetals it had the measured sign in CoSi, NbP, NbAs, TaAs and ScAs, but on r²SCAN's bands not in Fe₂VAl.", "Doping only moves the Fermi level in the static crystal's bands, which is crude at 10²¹ per cm³. Phonon drag and polarons are left out, and whether the crystal can be so doped or so heated isn't calculated.", "The remaining notes are on the crystal's structure and ground state.", "Ho is calculated as trivalent, with its 4f electrons held in the core, so their moment and levels are left out. Its PAW file is pslibrary's, regenerated with an added f projector that was set by agreement with VASP.", "The ground state's values with spin–orbit coupling are our DFT code's without it, plus the changes that VASP finds in r²SCAN, since our DFT code can't add it with our PAW files that hold 4f electrons in the core."], "caution": "Some of these results are doubtful; see the notes after them.", "structure": {"cell": {"a": 4.684, "c": 7.384}, "sites": [["Ho", "2a", 0, 0, 0], ["Ag", "2b", "1/3", "2/3", 0.1812], ["Sn", "2b", "1/3", "2/3", 0.7793]], "relaxed_in": "r²SCAN", "starting_structure": "a calculated one from the Materials Project"}, "values": {"net_doping_per_cm3": [1e+18, 1e+19, 1e+20, 1e+21], "seebeck_coefficient_microvolt_per_K": {"300 K": [-14, -14, -14, -13], "600 K": [-25, -25, -25, -26], "900 K": [-31, -31, -32, -36]}, "seebeck_coefficient_with_scattering_by_density_of_states_microvolt_per_K": {"300 K": [7, 7, 7, 11], "600 K": [15, 15, 15, 19], "900 K": [17, 17, 18, 23]}, "seebeck_coefficient_by_axis_microvolt_per_K": {"a": {"300 K": [-13, -13, -13, -11], "600 K": [-24, -24, -24, -22], "900 K": [-30, -30, -31, -30]}, "c": {"300 K": [-17, -17, -18, -22], "600 K": [-30, -30, -32, -45], "900 K": [-35, -35, -40, -63]}}, "conductivity_over_relaxation_time_1e18_per_ohm_m_s": {"300 K": [77, 77, 80, 100], "600 K": [77, 77, 79, 100], "900 K": [78, 78, 80, 100]}, "conductivity_over_relaxation_time_by_axis_1e18_per_ohm_m_s": {"a": {"300 K": [97, 98, 100, 130], "600 K": [96, 97, 100, 120], "900 K": [96, 97, 99, 120]}, "c": {"300 K": [37, 37, 38, 55], "600 K": [38, 38, 39, 56], "900 K": [40, 40, 41, 57]}}, "undoped_seebeck_coefficient_microvolt_per_K": {"300 K": -14, "600 K": -25, "900 K": -31}, "undoped_seebeck_coefficient_with_scattering_by_density_of_states_microvolt_per_K": {"300 K": 7, "600 K": 15, "900 K": 17}, "undoped_seebeck_coefficient_by_axis_microvolt_per_K": {"a": {"300 K": -13, "600 K": -24, "900 K": -30}, "c": {"300 K": -17, "600 K": -30, "900 K": -34}}, "undoped_conductivity_over_relaxation_time_1e18_per_ohm_m_s": {"300 K": 77, "600 K": 77, "900 K": 78}, "undoped_conductivity_over_relaxation_time_by_axis_1e18_per_ohm_m_s": {"a": {"300 K": 97, "600 K": 96, "900 K": 96}, "c": {"300 K": 37, "600 K": 38, "900 K": 40}}, "undoped_carriers_of_each_sign_per_cm3": {"300 K": 4.2e+20, "600 K": 4.4e+20, "900 K": 5e+20}, "fermi_level_above_the_conduction_band_bottom_eV": {"300 K": [0.18, 0.18, 0.2, 0.33], "600 K": [0.17, 0.17, 0.19, 0.32], "900 K": [0.15, 0.16, 0.17, 0.31]}, "conductivity_mass_in_electron_masses": {"300 K": [0.4, 0.4, 0.41, 0.52], "600 K": [0.43, 0.43, 0.44, 0.55], "900 K": [0.48, 0.48, 0.49, 0.58]}, "seebeck_mass_in_electron_masses": {"300 K": [1.0, 1.0, 1.0, 1.1], "600 K": [1.1, 1.1, 1.1, 1.1], "900 K": [1.1, 1.1, 1.1, 1.2]}, "highest_power_factor_over_relaxation_time_1e10_W_per_m_K2_s": {"300 K": 1.8, "600 K": 6.8, "900 K": 13}, "doping_at_that_power_factor_per_cm3": {"300 K": 1e+21, "600 K": 1e+21, "900 K": 1e+21}, "seebeck_coefficient_at_that_power_factor_microvolt_per_K": {"300 K": -13, "600 K": -26, "900 K": -36}, "overlap_of_these_bands_eV": 0.88}, "ground_state": {"method": "r²SCAN", "program": "our DFT code", "energy_above_hull_meV_per_atom": 0, "magnetic_order_without_4f_moments": "none"}, "notes_on_the_results": {"notes": ["The undoped crystal's own electrons and holes change the coefficient by 10 μV/K or more up to 10²¹ per cm³ at 300 K, up to 10²¹ at 600 K and up to 10²¹ at 900 K, and the second set's often at heavier doping and lower temperature too. Those values hang on the overlap, and on giving electrons and holes the same relaxation time. r²SCAN can close a real gap. In our DFT code and without spin–orbit coupling, HSE06 gives these bands no gap.", "The bands have an overlap of 0.88 eV, against an overlap of 0.88 eV without spin–orbit coupling. A narrow gap or an overlap can change much with the method, and these results with it. The 4f electrons of Ho are held in the core. That leaves out their moments, which would scatter the carriers, and their levels, which may lie in the gap and trap them.", "Within 0.3 eV of their bottom, the conduction bands have minima at M (3 valleys). Valleys with a barrier of under 15 meV between them count as one.", "BoltzTraP2 interpolated the bands from 668 k-points that symmetry leaves distinct, and misses further points in and around the overlap by about 2 meV.", "If the real crystal has a gap, even HSE06 may leave it too narrow or closed, since the structure was relaxed without one, which can move the bonds that set it.", "The undoped values hang on the overlap, and the coefficient above all on the assumption that electrons and holes have the same relaxation time. At 300, 600 and 900 K the two sets disagree even in its sign, so the bands alone don't settle it.", "The highest power factor is sought among the dopings of 10¹⁷ to 10²¹ per cm³ that give the coefficient the carriers' own sign, and leave the Fermi level within 0.5 eV of the overlap. At 300, 600 and 900 K it is still rising at one of those limits. At 300, 600 and 900 K its coefficient is under 100 μV/K in size, so the carriers' own conduction of heat would leave a poor thermoelectric.", "The remaining notes are on the crystal's structure and ground state.", "Learned potentials relaxed some other structures of this formula and put them higher, and DFT didn't calculate them, so one may still be lower."]}, "run_times": {"this_property": ["VASP, r²SCAN single point, 2 runs (6 atoms): 42 s (48 k-points, light settings) and 4.3 min (486 k-points) on 4 vCPUs.", "VASP, r²SCAN single point with band energies (6 atoms, 486 k-points, bands at 88 k-points): 3.2 min on 16 vCPUs (AMD EPYC).", "VASP, r²SCAN+SOC single point with band energies, 4 runs (6 atoms, 486 k-points): from 20 min (bands at 30 k-points) to 68 min (bands at 246 k-points) on 16 vCPUs, summing to 2.9 h.", "BoltzTraP2, band interpolation and Boltzmann transport (6 atoms, 22 bands, 668 irreducible k-points): 34 s on 4 vCPUs (Intel Xeon).", "BoltzTraP2, band interpolation and search for valleys (6 atoms, 22 bands, 668 irreducible k-points): 26 s on 4 vCPUs (Intel Xeon).", "Together these used 48 vCPU-hours."]}}